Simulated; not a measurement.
{"formula": "Rb3Co2F9", "space_group": "C2", "property": "relaxed structure and formation energy", "method": {"name": "r²SCAN+U (U = 2.3 eV on Co)", "program": "dft", "known_error": "On oxides and halides with a U in our tests, it missed measured formation enthalpies by 0.03 eV per atom and volumes by 1% on average. Its competing phases and elements may have used any of our builds. Put on one zero, their energies agreed within 0.13 meV per atom in nine of ten, but about one magnetic run in fifty ended in another state."}, "notes": ["A learned potential took the relaxation's first steps, and DFT finished it. No distortion of lower symmetry was looked for, except any that an order of spins or orbitals brings, so the crystal may be unstable against one.", "The hull is built from a list of measured and predicted phases of these elements, in the same method. Most of those were relaxed by a learned potential and then loosely by DFT, which in a few left the potential's cell as it was.", "The energies of the metals with a U, and of O₂, F₂ and Cl₂, each have a shift that is fitted to measured formation enthalpies.", "In our tests on fluorides of Cr and Co, the method favoured the metal's higher valence by about 0.2 eV per metal atom, which bears on the energy above the hull.", "A label such as Rb1 counts that element's sites, in the structure's order.", "The formation energy is relative to bcc Rb, Co's fitted energy and F₂'s fitted energy.", "In our tests on five chlorides and bromides, the gap in r²SCAN with a U was up to 1.5 eV too narrow. We have tested no fluoride, whose gap may be several eV too narrow.", "r²SCAN+U can choose the wrong magnetic order, or give one to a crystal that really has none.", "With a U, an order of the d orbitals can distort a crystal far more than it really does."], "caution": "Some of these results are doubtful; see the notes after them.", "values": {"formation_energy_eV_per_atom": -2.585, "energy_above_hull_meV_per_atom": 27, "band_gap_eV": 2.45, "gap_is_direct": true, "least_direct_gap_eV": 2.45, "density_g_per_cm3": 4.11, "volume_Å3_per_atom": 15.73, "magnetic_order": "antiferromagnetic", "kind_of_order_is_decided_in_this_method": true, "net_moment_μB_per_formula_unit": 0.0, "dimensions_of_bonding": 3, "is_polar": true, "nearest_neighbours_Å": {"Co–F": 1.83, "Rb–F": 2.83}, "neighbours": {"Rb1": "12 F at 2.83 to 2.93 Å [RbF₁₂ cuboctahedron]", "Rb2": "12 F at 2.96 to 3.28 Å [distorted RbF₁₂ cuboctahedron]", "Co": "6 F at 1.83 to 2.10 Å [CoF₆ octahedron, uneven bonds, angles 86 to 95°]", "F1 and F5": "2 Co at 1.99 to 2.10 Å (175 to 179° apart) and 4 Rb at 2.91 to 3.28 Å", "F2, F3 and F4": "1 Co at 1.83 to 1.87 Å and 4 Rb at 2.83 to 3.03 Å"}, "shortest_distances_of_other_pairs_Å": {"Rb–Co": 3.54, "Rb–Rb": 3.94}, "lowest_mixture_of_other_formulas": [{"formula": "Rb2CoF5", "space_group": "P4/mmm", "share_of_atoms": 0.571, "formation_energy_eV_per_atom": -2.669, "structure_is_by_analogy": true}, {"formula": "RbCoF4", "space_group": "Pbcm", "share_of_atoms": 0.429, "formation_energy_eV_per_atom": -2.536, "structure_is_by_analogy": true}], "energy_above_that_mixture_meV_per_atom": 27}, "structure": {"cell": {"a": 10.148, "b": 5.84, "c": 7.43, "beta": 90.15}, "sites": [["Rb", "2a", 0, 0, 0], ["Rb", "4c", 0.1663, 0.5111, 0.6377], ["Co", "4c", 0.1668, 0.5047, 0.1556], ["F", "2a", 0, 0.502, 0], ["F", "4c", 0.0884, 0.2797, 0.2881], ["F", "4c", 0.0913, 0.7366, 0.2951], ["F", "4c", 0.18, 0.0131, 0.7104], ["F", "4c", 0.2462, 0.7403, 0.9949]], "relaxed_in": "r²SCAN+U (U = 2.3 eV on Co)", "before_relaxation": {"source": "a calculated one from the Alexandria database", "space_group": "P-3m1", "cell": {"a": 5.976, "c": 7.529}, "sites": [["Rb", "1a", 0, 0, 0], ["Rb", "2d", "1/3", "2/3", 0.3584], ["Co", "2d", "1/3", "2/3", 0.8443], ["F", "3e", 0.5, 0, 0], ["F", "6i", 0.1822, 0.8178, 0.7107]]}}, "notes_on_the_results": {"notes": ["The crystal's relaxation began in space group P-3m1 with 14 atoms in the primitive cell, and didn't keep that symmetry.", "Through its 6 F, Co shares corners with 3 Co (Co–F–Co 175 to 179°). That count leaves out Rb.", "No other structure of this formula was found to lie lower.", "Occupations of the d shells' natural orbitals, out of 1 for each spin, with U = 2.3 eV on Co: Co, majority 1.00 × 3, 0.99 × 2 and minority 1.00, 0.29, 0.25, 0.12, 0.11.", "The electrons with a U may settle in several states, and this is the lowest that a search found in this cell. The orbitals with a U have less symmetry than the starting structure, and the atoms were free to follow.", "The band gap is direct, at the zone-boundary point k = (0.5, 0.5, −0.5). The valence bands are as high at a point near k = (0.92, 0.25, −0.04), to within 0.01 eV. Here k is in the reciprocal axes of the conventional cell."]}, "run_times": {"relaxation_and_ground_state": ["The learned potential PET-OMat, first guess at the structure, which DFT may not use (14 atoms): 11 s on 4 vCPUs (AMD EPYC).", "r²SCAN+U single point, 12 runs (14 atoms): from 13 s (48 k-points, spin-polarised) to 70 s (48 k-points, spin-polarised, light settings) on 4 vCPUs (Intel Xeon), summing to 9.5 min.", "r²SCAN+U single point, 7 runs (28 atoms, spin-polarised, light settings): from 8 s (24 k-points) to 27 s (25 k-points) on 16 vCPUs, summing to 2.0 min.", "r²SCAN+U search for the lowest filling of the orbitals, 3 runs (14 atoms, 18 k-points, spin-polarised, light settings): 72 s to 8.3 min each on 4 vCPUs (Intel Xeon), summing to 14 min.", "r²SCAN+U relaxation, 7 runs (14 atoms): from 9 s (48 k-points, 8 steps) to 2.1 min (180 k-points, spin-polarised, 7 steps) on 16 vCPUs, summing to 4.8 min.", "r²SCAN+U single point with band energies, 2 runs (14 atoms, 180 k-points, spin-polarised): 31 s (bands at 103 k-points) and 73 s (bands at 160 k-points) on 16 vCPUs.", "Together these used 3.9 vCPU-hours."]}}